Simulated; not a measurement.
{"formula": "BaPt3GeSi", "space_group": "Cmcm", "property": "orbital make-up of the electronic states", "method": {"name": "r²SCAN, with Löwdin's projections of the states", "program": "our DFT code", "known_error": "In our tests on 61 crystals, our DFT code and VASP agreed within 0.05 eV on a centre and 1 point on a share nine times in ten, but another choice of orbitals often changes a share by 10 to 60% of itself, and typically moves a centre by 0.1 eV, or by 0.3 for an early metal's d and 0.7 for a metal's p."}, "notes": ["Our DFT code projects the states on free atoms' orbitals, made orthogonal by Löwdin's method, and our own script averages over energy, so counts and shares are approximate.", "A shell's centre is the mean energy of the middle 80% of its filled states, over all its element's atoms, and its marks are the means around their 10% and 90% points. Its count includes its share of the bonds, so a formally empty shell has one too.", "Energies are from the Fermi level, and states are counted down to −12 eV, or −17 for Ba 5p, Ge 4s, Ge 4p and Si 3p. A shell may have gaps between its marks, so its centre is a mean and needn't be a level. Weight in a distant band can pull a mark far out, and the centre too.", "Densities of states are of both spins, and are converged to about 5%, except beside narrow peaks and in dips. Those at the Fermi level are averaged over about 0.1 eV, so beside a steep edge they take in its tail.", "The rest of the states lies in shells that aren't named, such as most elements' outer s, or in no orbital, as between the atoms. Most metals' empty p shells aren't projected on, so their neighbours' counts and shares take in part of that weight.", "The empty d shell of Ba is projected on for the shares, and not for the counts.", "The d shell of Ba is wide enough to take in part of the neighbours' states, so its weight at the Fermi level can be too high.", "These states are calculated without spin–orbit coupling, which would split Ba 5p and Pt 5d."], "values": {"filled_shells": {"Ba 5p": {"electrons_per_atom": 6.0, "centre_eV": -13.68, "lower_mark_eV": -13.9, "upper_mark_eV": -13.2}, "Pt 5d": {"electrons_per_atom": 9.1, "centre_eV": -3.58, "lower_mark_eV": -5.7, "upper_mark_eV": -2.2}, "Ge 4s": {"electrons_per_atom": 1.5, "centre_eV": -9.35, "lower_mark_eV": -10.9, "upper_mark_eV": -3.6}, "Ge 4p": {"electrons_per_atom": 3.0, "centre_eV": -3.77, "lower_mark_eV": -6.5, "upper_mark_eV": -0.8}, "Si 3p": {"electrons_per_atom": 2.9, "centre_eV": -4.38, "lower_mark_eV": -6.6, "upper_mark_eV": -0.9}}, "states_at_the_fermi_level_per_eV_per_atom": 0.38, "mean_states_per_eV_per_atom_in_ranges_from_the_fermi_level": {"−1.5 to 0 eV": 0.32, "−0.3 to 0 eV": 0.36, "0 to 0.3 eV": 0.39, "0 to 1.5 eV": 0.37}, "shares_at_the_fermi_level_percent": {"Pt 5d": 34, "Ge 4p": 17, "Si 3p": 15, "Ba 5d": 12, "Ge 4s": 2, "the rest": 19}, "states_at_the_fermi_level_per_eV_per_atom_of_its_element": {"Ba 5d": 0.27, "Pt 5d": 0.26, "Ge 4s": 0.052, "Ge 4p": 0.39, "Si 3p": 0.34}}, "structure": {"cell": {"a": 6.679, "b": 13.245, "c": 6.041}, "sites": [["Ba", "4c", 0, 0.2455, 0.25], ["Pt", "4c", 0, 0.7409, 0.25], ["Pt", "8e", 0.2194, 0, 0], ["Ge", "4c", 0, 0.5569, 0.25], ["Si", "4c", 0, 0.9155, 0.25]], "relaxed_in": "r²SCAN", "starting_structure": "a calculated one from the Alexandria database"}, "ground_state": {"method": "r²SCAN", "program": "our DFT code", "energy_above_hull_meV_per_atom": 78, "magnetic_order": "none"}, "notes_on_the_results": {"notes": ["Within 1.5 eV of the Fermi level the density of states, per eV and atom and averaged over about 0.1 eV, is highest (0.46) at +0.55 eV. Within 1.5 eV of the Fermi level it is lowest (0.21) at −0.50 eV."]}, "run_times": {"this_property": ["Our DFT code, r²SCAN single point with density of states, 2 runs (12 atoms, 6×6×6 k-mesh, 11×11×11 k-mesh for the density of states): 30 to 44 s each on 16 vCPUs.", "Of these, the runs added for the analysis of the shells (methods run: r²SCAN) used 12 vCPU-minutes.", "Of these, the runs added for the analysis of the Fermi level (methods run: r²SCAN) used 8.0 vCPU-minutes.", "A calculation may also rest on runs that weren't added for it."]}}